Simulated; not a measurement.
{"formula": "Zr2Ti2Co2In5", "space_group": "P2/m", "property": "magnetic moments under pressure", "method": {"name": "r²SCAN, from cells of slightly less and more volume with the shape and atoms relaxed, at 0 K", "program": "dft", "known_error": "In our tests of r²SCAN on three strongly magnetic metals, the net moment's fall with pressure was within 12% of the measured one in two of them, but three times too small in YFe₂, and in 29 crystals whose d ln m/d ln V was 1 or more, another meta-GGA found no magnetic order in half, and typically differed by a factor of two in the rest."}, "notes": ["The remaining notes are on the crystal's structure and ground state.", "r²SCAN puts the magnetic metals Cr, Fe and Co too low in energy beside many of their compounds, so one that has been made can seem unstable, most of all where that element is among its competing phases.", "r²SCAN can give a metal moments that are too large, or that the real one lacks, and can choose the wrong order."], "structure": {"cell": {"a": 7.399, "b": 3.177, "c": 8.99, "beta": 95.58}, "sites": [["Zr", "2m", 0.2954, 0, 0.5649], ["Ti", "2m", 0.3122, 0, 0.1612], ["Co", "2n", 0.4211, 0.5, 0.361], ["In", "1b", 0, 0.5, 0], ["In", "2n", 0.042, 0.5, 0.3272], ["In", "2n", 0.3528, 0.5, 0.8682]], "relaxed_in": "r²SCAN", "starting_structure": "a calculated one, made by putting other elements into a structure from the Materials Project or the Crystallography Open Database and relaxing it with the learned potential PET-OMat"}, "values": {"log_moment_slope_with_log_volume": 3.37, "hydrostatic_bulk_modulus_GPa": 99.5}, "ground_state": {"method": "r²SCAN", "program": "dft", "energy_above_hull_meV_per_atom": 41, "magnetic_order": "antiferromagnetic"}, "notes_on_the_results": {"notes": ["With 2% less and more volume (steps of 0.02 in ln V), and the shape and atoms relaxed, in the same magnetic order, the pressure changes by +2.09 and −1.89 GPa, which is a bulk modulus of 99.5 GPa. Each 1% of volume changes a by 0.36%, b by 0.35% and c by 0.29%, and the angles too.", "The integral of the spin density's size, which is 0.30 μB per atom, changes by −6.40% when squeezed and by +7.10% when stretched, so d ln m/d ln V is 3.37."]}, "run_times": {"this_property": ["r²SCAN relaxation in a fixed cell, 7 runs (22 atoms, 234 k-points, spin-polarised): from 81 s (3 steps) to 3.6 min (4 steps) on 16 vCPUs (Intel Xeon), summing to 15 min."]}}